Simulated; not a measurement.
{"formula": "SrAgF6", "space_group": "R-3m", "property": "magnetic moments under pressure", "method": {"name": "r²SCAN, from cells of slightly less and more volume with the shape and atoms relaxed, at 0 K", "program": "dft", "known_error": "In our tests of r²SCAN on three strongly magnetic metals, the net moment's fall with pressure was within 12% of the measured one in two of them, but three times too small in YFe₂, and in 29 crystals whose d ln m/d ln V was 1 or more, another meta-GGA found no magnetic order in half, and typically differed by a factor of two in the rest."}, "notes": ["The remaining notes are on the crystal's structure and ground state.", "Without a U, r²SCAN can turn an insulating oxide or halide with moments into a metal.", "r²SCAN can give a metal moments that are too large, or that the real one lacks, and can choose the wrong order."], "caution": "Some of these results are doubtful; see the notes after them.", "values": {"log_moment_slope_with_log_volume": 0.04, "hydrostatic_bulk_modulus_GPa": 62.8}, "structure": {"cell": {"a": 7.296, "c": 6.966}, "sites": [["Ag", "3a", 0, 0, 0], ["Sr", "3b", 0, 0, 0.5], ["F", "18h", 0.1197, 0.8803, 0.1831]], "relaxed_in": "r²SCAN", "starting_structure": "a calculated one from the Alexandria database"}, "ground_state": {"method": "r²SCAN", "program": "dft", "energy_above_hull_meV_per_atom": 14, "magnetic_order": "ferromagnetic", "kind_of_order_is_decided_in_this_method": false}, "notes_on_the_results": {"notes": ["With 2% less and more volume (steps of 0.02 in ln V), and the shape and atoms relaxed, in the same magnetic order, the pressure changes by +1.35 and −1.17 GPa, which is a bulk modulus of 62.8 GPa. Each 1% of volume changes a by 0.43% and c by 0.14%.", "The integral of the spin density's size, which is 0.14 μB per atom, changes by −0.08% when squeezed and by +0.07% when stretched, so d ln m/d ln V is 0.04. The net moment doesn't change.", "In this method a strain lowers the structure's energy, so it is mechanically unstable, and these results are for it with its symmetry kept.", "The remaining notes are on the crystal's structure and ground state.", "The crystal lies 14 meV per atom above another structure of this formula, one from Alexandria in space group P-1.", "The magnetic order is undecided, since the lowest states are too close to rank with confidence.", "The Ag ions lie on a symmetry axis and, by a rough count from the net moment, may have their d level partly filled, and no run started from a Jahn–Teller distortion that alternates from ion to ion. So r²SCAN could have missed a gap that needs such a distortion, or an order of the orbitals or charges."]}, "run_times": {"this_property": ["r²SCAN relaxation in a fixed cell, 5 runs (8 atoms, 10×10×10 k-mesh, spin-polarised): from 12 s to 14 s (both of those: 3 steps) on 16 vCPUs, summing to 64 s."]}}